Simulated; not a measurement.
{"formula": "YbAgF4", "space_group": "I4/mcm", "property": "refractive index and optical absorption", "method": {"name": "r²SCAN by independent particles, moved to HSE06's gap, without excitons, local fields, phonons or spin–orbit coupling", "program": "dft", "known_error": "We have no test on compounds of ytterbium, and in our tests on 54 other crystals with direct gaps over 1.2 eV, it missed the refractive index measured below the gap by 3% on average."}, "notes": ["Spin–orbit coupling, which is left out, splits a partly filled f shell, and may change the gap and this spectrum markedly.", "The onsets share the error of HSE06's gap. We have no test on such magnets, and in our tests on 44 magnetic insulators of 3d metals HSE06 missed the measured gap by 0.7 eV on average.", "Coordinates of k are in the reciprocal axes of the conventional cell.", "The remaining notes are on the crystal's structure and ground state.", "r²SCAN binds trivalent Yb too weakly, by about 0.6 eV for each Yb atom beyond its usual error, and divalent YbCl₂ by 0.4, in our tests against measurement. It also puts Yb's filled 4f levels too high, which narrows the gap of a compound of divalent Yb or closes it.", "Beside the open 4f shell of trivalent Ce, Eu or Yb, the gap in r²SCAN usually opens at the 4f levels, and was 4 to 8 times too narrow in our tests on five oxides.", "r²SCAN can choose the wrong magnetic order, or give one to a crystal that really has none."], "caution": "Some of these results are doubtful; see the notes after them.", "values": {"refractive_index_at_long_wavelengths": 1.66, "electronic_permittivity": 2.74, "refractive_index_at_589_nm": 1.7, "refractive_index_at_589_nm_by_polarisation": {"across c": 1.66, "along c": 1.78}, "birefringence_at_long_wavelengths": 0.083, "birefringence_at_589_nm": 0.115, "abbe_number": 15, "onset_of_direct_absorption_at_1_per_μm_eV": 3.79, "onset_above_band_gap_eV": 0.0, "onset_of_direct_absorption_at_10_per_μm_eV": 3.79, "direct_absorption_at_589_nm_per_μm": 0, "efficiency_of_an_ideal_solar_cell_0.5_μm_thick_by_direct_absorption_percent": 0.3}, "structure": {"cell": {"a": 5.292, "c": 11.94}, "sites": [["Ag", "4d", 0, 0.5, 0], ["Yb", "4a", 0, 0, 0.25], ["F", "16l", 0.2094, 0.7094, 0.1479]], "relaxed_in": "r²SCAN", "starting_structure": "a guess, made by putting other elements into another crystal's structure, and relaxing or resizing it with learned potentials"}, "ground_state": {"method": "r²SCAN", "program": "dft", "energy_above_hull_meV_per_atom": 0, "magnetic_order": "antiferromagnetic", "kind_of_order_is_decided_in_this_method": false}, "notes_on_the_results": {"notes": ["The shift to HSE06's gap, of 3.34 eV, is probably set by d or f levels. It would then be false for the other transitions, and this spectrum far from the real one.", "Every transition is moved up by 3.34 eV, which makes the least direct gap 3.79 eV, as in HSE06. That is also its band gap.", "The transition across r²SCAN's least direct gap, at the zone-boundary point k = (0, 0, 1), is weak: its Kane energy 2|p|²/m is 0.03 eV, as a mean over polarisations (0.04 across c and 0.00 along c). That is summed over the 2 transitions within about 0.03 eV of the lowest. No transition at that point up to 3.0 eV higher has a mean Kane energy of 1 eV. But absorption is strong just above that gap, so the transition across the least direct gap doesn't describe the edge.", "Up to 11 eV, the mean ε₂, smoothed by 0.1 eV, has peaks of 6.1 at 3.9 eV, 0.61 at 4.7 eV and 0.35 at 7.6 eV.", "The shift exceeds the gap that it corrects, so the strength of the absorption near the edge is uncertain. Where that absorption is strong, the index is uncertain too, even at long wavelengths. In a magnet one shift for all transitions is crude, and those within an ion's own shell, which colour many such crystals, are missing. r²SCAN misplaces the f levels of Yb, so the transitions from or to them are unreliable.", "The remaining notes are on the crystal's structure and ground state.", "The magnetic order is undecided, since the lowest states are too close to rank with confidence.", "The gap depends on the order: in r²SCAN and on the same k-points, another state, with a net moment of 1.0 μB per formula unit, has a gap that is 0.07 eV narrower."]}, "run_times": {"this_property": ["HSE06 single point with band energies (12 atoms, 75 k-points, bands at 5 k-points, spin-polarised): 2.8 min on 16 vCPUs (AMD EPYC).", "r²SCAN single point with independent-particle optics, 2 runs (12 atoms, 245 k-points, spin-polarised): 99 s (1 k-point for the optics, 25 empty bands) and 8.6 min (47 empty bands, k·p interpolation between the k-points) on 4 vCPUs (AMD EPYC).", "Together these used 85 vCPU-minutes."]}}